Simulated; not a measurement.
{"formula": "NaCa2IO6", "space_group": "P2_1/c", "property": "point defect", "of": {"defect": "Li on Ca's site"}, "method": {"name": "HSE06 supercell at one k-point, with the atoms held where r²SCAN left them after a search in PBEsol, and corrected for its size", "program": "VASP 6.6.1, with our DFT code for the band gap and the permittivities, and pydefect 0.10.1 for the correction", "known_error": "Only two deep acceptors' levels were checked, which were 0.06 and 0.13 eV deeper than measured; it binds localised holes less deeply than our study in r²SCAN, by up to 2 eV in the widest gaps."}, "notes": ["Charges from +1 to −1 were calculated, in a supercell of 80 atoms whose images lie 11.0 Å apart. There, at one mean-value k-point, away from Γ, VASP relaxed ten defect structures with PBEsol, and then, with r²SCAN, the best at each charge that the defect held. A relaxation stops, often at its first step in the second functional, once it is predicted to gain under 4 meV more in the first or 8 meV in the second, and that gain is counted. One that runs out of steps may have up to 50 meV left. The size correction (after Kumagai and Oba) uses a static permittivity of 8.8 to 12.4 by axis.", "Only the nearest neighbours are listed, so longer bonds may be left out.", "The remaining notes are on the crystal's structure and ground state.", "The gap in r²SCAN is typically 20 to 30% too narrow, by our tests."], "caution": "Some of these results are doubtful; see the notes after them.", "structure": {"cell": {"a": 5.517, "b": 5.797, "c": 9.566, "beta": 124.07}, "sites": [["Na", "2a", 0, 0, 0], ["Ca", "4e", 0.2246, 0.0593, 0.7436], ["I", "2d", 0.5, 0, 0.5], ["O", "4e", 0.1769, 0.1749, 0.4543], ["O", "4e", 0.2636, 0.7333, 0.4276], ["O", "4e", 0.3933, 0.0565, 0.2789]], "relaxed_in": "r²SCAN", "starting_structure": "a calculated one from the Materials Project"}, "values": {"host_band_gap_eV": 4.89, "stable_charges": [0, -1], "further_charges_may_be_stable": true, "transition_levels": [{"charges": "0/-1", "above_valence_band_eV": 0.96, "below_conduction_band_eV": 3.93}]}, "ground_state": {"method": "r²SCAN", "program": "our DFT code", "energy_above_hull_meV_per_atom": 0, "magnetic_order": "none"}, "notes_on_the_results": {"notes": ["VASP then ran HSE06 on two of the defect's structures and on the perfect cell, with the atoms held. Those are the states that were stable in r²SCAN or might become so, and the hybrid hasn't tested any other charge. The valence-band top is the perfect cell's highest level, moved by r²SCAN's step from its k-point to the true top, and the gap of 4.9 eV is HSE06's by our DFT code. These values leave out spin–orbit coupling, which hardly changes the ground state's gap.", "As the Fermi level rises through the gap, the defect's charge goes from 0 to −1. (0/−1) lies 0.96 eV above the valence-band top and 3.93 eV below the conduction-band bottom. No positive state was found to be stable in the gap (but no starting structure put a second hole into the first one's distortion).", "Counting from the valence-band top, the study from r²SCAN's energies, in the same gap, has (0/−1) at 1.60 eV. That study's energy at a charge of 0 isn't plain r²SCAN's, whose self-interaction tends to spread a carrier. The trapped hole's energy is taken from its orbital, as calculated in the same structure without that carrier.", "At a charge of −1, it has 3 O at 1.99 to 2.09 Å, where Ca had 7 O at 2.33 to 2.71 Å (of which 4 O are now 2.70 to 3.24 Å away), and lies 0.5 Å off the site. At a charge of 0, with one unpaired electron and 88% of the atoms' spin on two O, it has 3 O at 1.98 Å, where Ca had 7 O at 2.33 to 2.71 Å (of which 4 O are now 3.10 to 3.41 Å away), and lies 0.8 Å off the site.", "With self-interaction taken out, the study in r²SCAN traps a hole 1.60 eV from the valence-band top, at a charge of 0. Methods can differ by half an eV or more on such a carrier, even on one structure.", "HSE06 often makes so wide a gap too narrow, by a few tenths of an eV or, in the widest, by over 2 eV, so levels may lie further from one edge or both than is given, and one just inside the true gap may be missed."]}, "run_times": {"this_property": ["Our DFT code, r²SCAN single point (20 atoms, 36 k-points): 14 s on 4 vCPUs (Intel Xeon).", "Our DFT code, HSE06 single point with band energies (20 atoms, 24 k-points, bands at 3 k-points): 67 s on 16 vCPUs (Intel Xeon).", "Our DFT code, r²SCAN single point with band energies (20 atoms, 72 k-points, bands at 4 k-points): 19 s on 4 vCPUs (Intel Xeon).", "Our DFT code, r²SCAN DFPT Γ-point phonons, permittivity and Born charges with their ground state (20 atoms, 36 k-points, further k-points of its own for the field's response): 41 s on 16 vCPUs (AMD EPYC).", "pydefect, finite-size charge corrections, 21 runs: 2 to 4 s each on 4 vCPUs (AMD EPYC), summing to 56 s.", "Its runs, timed or not, include those on the perfect crystal, and the semilocal search for the defect's structures."]}}